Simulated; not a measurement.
{"material": "amorphous Si₇₄Sr₂₆ oxide", "nominal_atomic_percent": {"O": 63.5, "Si": 27.01, "Sr": 9.49}, "how_its_cells_were_made": "The learned potential PET-MAD-S 1.6 cooled 6 melts of about 100 atoms (starting temperature 3600 to 4400 K) at 80 to 96 K/ps, with its pressure corrected to DFT's, to 45% of their starting temperature, and then to 300 K in a few ps. VASP, in r²SCAN+rVV10 without spin, then relaxed each glass's atoms and volume at 0 K. Springs kept the hot anions from pairing. So fast a quench leaves more disorder than a real glass has, and the composition may really crystallise or unmix.", "cell": "Number 6 of 6. One cell's values scatter about the glass's.", "atoms_in_the_cell": {"O": 64, "Si": 27, "Sr": 10}, "structure": {"method": "A learned potential's quench, last relaxed in r²SCAN+rVV10 by our DFT code.", "cubic_cell_side_angstrom": 11.264, "positions_angstrom": {"O": [[8.59, 5.44, 8.84], [7.29, 3.22, 9.38], [0.86, 8.94, 0.63], [8.18, 8.78, 7.1], [10.08, 9.28, 5.5], [0.45, 2.54, 5.22], [2.11, 8.34, 6.77], [10.41, 4.99, 4.56], [1.64, 7.15, 10.1], [3.92, 6.71, 9.13], [0.89, 10.29, 5.27], [10.53, 4.43, 7.39], [3.67, 4.6, 6.65], [7.43, 8.28, 0.99], [8.16, 8.99, 9.75], [3.91, 5.97, 4.43], [9.61, 11.22, 0.61], [4.93, 3.03, 8.35], [7.19, 10.97, 8.19], [6.38, 7.09, 10.11], [3.37, 3.25, 4.36], [5.78, 5.52, 7.89], [5.81, 9.66, 10.74], [0.36, 0.17, 10.21], [4.62, 11.19, 8.85], [1.21, 6.35, 1.76], [10.52, 7.0, 11.25], [6.98, 4.6, 3.78], [4.41, 9.15, 4.69], [7.34, 1.31, 2.84], [10.8, 4.6, 0.84], [1.54, 9.27, 3.2], [4.18, 0.48, 4.01], [3.47, 2.33, 1.55], [0.17, 7.46, 4.44], [1.58, 4.96, 5.18], [5.23, 4.7, 10.31], [0.82, 0.01, 1.59], [2.84, 2.29, 10.28], [3.88, 0.05, 0.12], [8.13, 4.69, 0.11], [3.77, 7.01, 0.49], [3.31, 9.15, 10.06], [1.12, 4.3, 9.15], [0.01, 2.18, 0.73], [5.49, 8.96, 7.84], [8.82, 7.21, 4.75], [9.36, 3.02, 2.51], [11.14, 8.89, 9.44], [9.68, 0.69, 3.85], [5.55, 11.14, 6.22], [3.09, 10.89, 6.31], [9.94, 6.88, 7.02], [5.37, 2.14, 10.93], [8.35, 2.67, 4.97], [0.66, 3.58, 2.91], [8.18, 5.01, 6.25], [6.07, 3.59, 6.01], [9.84, 6.47, 2.47], [9.88, 3.36, 9.71], [0.19, 2.02, 8.05], [10.5, 9.46, 2.9], [1.07, 10.63, 7.85], [9.73, 10.64, 8.31]], "Si": [[8.5, 4.2, 9.95], [0.59, 9.73, 1.99], [3.82, 1.69, 0.12], [5.15, 4.16, 7.19], [10.16, 6.51, 4.07], [4.43, 10.32, 10.24], [5.74, 3.2, 9.8], [11.02, 0.6, 0.42], [8.29, 9.81, 8.38], [7.44, 4.03, 5.18], [0.09, 9.14, 4.35], [5.68, 10.52, 7.72], [9.22, 8.07, 6.11], [0.37, 8.01, 10.68], [4.35, 10.68, 5.16], [3.22, 7.56, 10.38], [1.83, 9.89, 6.57], [11.12, 3.44, 8.65], [10.98, 6.15, 1.31], [3.21, 4.66, 5.01], [9.24, 5.4, 7.38], [8.67, 1.87, 3.51], [5.4, 6.05, 9.41], [6.96, 8.5, 10.75], [10.74, 3.29, 1.78], [0.44, 3.95, 4.53], [11.2, 10.46, 9.01]], "Sr": [[2.17, 4.39, 0.09], [4.49, 7.5, 6.38], [7.38, 5.97, 1.81], [1.24, 6.17, 7.54], [2.58, 1.67, 8.05], [5.32, 2.46, 3.18], [2.02, 1.36, 3.47], [8.23, 10.37, 2.24], [10.2, 0.95, 6.18], [3.16, 7.55, 2.8]]}}, "density": {"method": "The volume that VASP's r²SCAN+rVV10 gave after the learned potential's quench.", "known_error": "It was 4% from the measured density (root mean square) in 45 oxide glasses and dense films.", "g_per_cm3": 3.09}, "thermal_conductivity": {"method": "Calculated by the harmonic theory of Allen and Feldman, in r²SCAN+rVV10 without spin, by our plane-wave PAW DFT code. That relaxed the cell's atoms again at its volume, to 0.003 eV/Å, and found its force constants by perturbation theory, at 500 eV and Γ. They were interpolated to 4×4×4 wavevectors, with the long-ranged forces of the Born charges. A mode's diffusivity sums its couplings to the others by the heat flux, and we gave that sum's delta function a Gaussian's standard deviation of 1.4 meV, which is four spacings of the lower half of the modes. The modes have Bose–Einstein statistics, and the structure is frozen at every temperature. Anharmonicity, the long free paths of sound waves, any electrons' heat and a film's interfaces are left out.", "known_error": "It usually reads low, and it failed its check on films. For about 55 bulk oxide glasses at room temperature, it gave a median 0.8 of the measured value, and 0.65 to 1.1 for eight in ten. About a quarter of those were measured as diffusivities, which we multiplied by our own heat capacities. For 19 oxide and nitride films the median was 0.8 too, but that range was 0.5 to 1.6, and it predicted the changes between one laboratory's films no better than assuming none. In–Zn and In–Ga–Zn oxides read 0.45 to 0.75, and no oxide of Hf or Zr could be checked. Other temperatures are nearly unchecked, and the cold values can be much lower still, as Si₃N₄'s was at 100 K.", "at_300_k_w_per_m_k": 0.666, "along_x_y_and_z_at_300_k_w_per_m_k": [0.624, 0.683, 0.691], "by_temperature_w_per_m_k": {"100 K": 0.348, "150 K": 0.468, "200 K": 0.554, "250 K": 0.617, "300 K": 0.666, "400 K": 0.735, "500 K": 0.78, "600 K": 0.809}}, "dielectric_response": {"method": "Perturbation theory in r²SCAN+rVV10 by our DFT code, on a shifted 2×2×2 mesh, with the ions' part from the harmonic modes at Γ. One soft mode can dominate that part in a cell.", "known_error": "These weren't themselves checked against measurements. In 356 oxide cells both constants were a median 2% above those of a method in VASP, whose static constant erred by about 25% against measured oxides. That one was 1.6 to 1.8 times too high for five of nine films with much La or Zr, and only 0.4 to 0.6 of the four highest measured constants, those of Nb₂O₅, SrTa₂O₆, LaLuO₃ and a bismuth borate.", "electronic_dielectric_constant": 2.5, "static_dielectric_constant": 6.88, "mean_born_charges_e": {"O": -1.7, "Si": 3.12, "Sr": 2.44}}, "run_times": ["r²SCAN+rVV10 relaxation, perturbation theory with a field and Allen–Feldman sums in our DFT code (101 atoms): 484 s on 16 vCPUs (AMD EPYC)."]}